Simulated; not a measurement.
{"material": "In₀.₄₃₇₅Al₀.₅₆₂₅P/Hg₀.₀₆₂₅Zn₀.₉₃₇₅S₀.₆₈₇₅Te₀.₃₁₂₅ on GaAs(110)", "family": "junctions between semiconductors of different families", "design": {"substrate": "GaAs", "face": "110", "first": "In0.4375Al0.5625P", "second": "Hg0.0625Zn0.9375S0.6875Te0.3125"}, "junction": "In₀.₄₃₇₅Al₀.₅₆₂₅P/Hg₀.₀₆₂₅Zn₀.₉₃₇₅S₀.₆₈₇₅Te₀.₃₁₂₅ on GaAs(110)", "substrate": "GaAs", "face": "110", "method": "VASP 6.6.1, with our DFT code for an unfolding. Each layer is strained to the substrate's lattice and relaxed in r²SCAN+rVV10. Its band edges are HSE06's, plus the shift that spin–orbit coupling gives the valence edge in r²SCAN. A superlattice of the two, relaxed in r²SCAN, lines them up. An alloy's conduction edge is the centre of its lowest unfolded valley. In the first layer, high levels have a lower weight in that centre, which falls to nothing between 1.2 and 1.6 eV above the mean energy of the lower half of the valley's weight. In both layers, the small cell gives only each valley's mean over its equivalent points, which is split as the same strain splits it in the parent crystals, by their HSE06 runs. A parent with no gap, or with no run under this sign of strain, takes a similar crystal's splitting. An alloy's valence edge comes from the centre of its cell's three top levels, split again by the standard three-band formula, with its parents' calculated splitting under this strain and the cell's own strength of spin–orbit coupling. In the second layer, our DFT code unfolded the small cell's top levels in HSE06, to see which belong to Γ. In the second layer, the highest three do.", "check_against_measurements": {"summary": "Against 14 measured junctions between families, the barrier for holes missed by 0.38 eV on average and by up to 0.75. Ten have germanium or its tin alloy as one side, six of them from one laboratory, and all ten steps came out too large in size. Only two join a III–V to a II–VI, and both came out about 0.2 eV too small. The other two, with silicon and copper chloride, came out 0.6 eV too small, and silicon-rich layers were left out of these rules after that was seen. Ten were measured on (001), where the offset depends on the interface's make-up, and all were calculated on (110). Barriers for electrons missed by 0.34 on average, their changes were no better than predicting none, and the gaps weren't scored.", "properties": {"barrier for holes": {"bar": "missed, with values 0.38 eV off on average against a bar of 0.34, though its error in a change is 0.17 where predicting no change has 0.49", "least_change_taken_as_resolved": "0.65 eV"}}, "failed": {"barrier for electrons": "an error in a change of 0.34 eV, against a bar of 0.17 and 0.33 for predicting no change"}}, "limits": "The atoms are at rest and the interfaces abrupt. Each layer is taken as coherent and uniform, whether or not it could be grown so. This method's gaps are mostly too small, by up to about 0.3 eV in cubic III–V compounds, 0.5 in cubic II–VI ones and 0.9 in ZnO, so it can close a narrow gap that is really open. Real interfaces between families mix and dope each other, which is left out. Against the centre of the top levels in cells of 256 atoms, in r²SCAN without spin–orbit coupling, an alloy's valence edge was mostly within 0.04 eV, but up to 0.12 too low in alloys of very unlike anions, whose highest, partly localised level lay up to 0.18 above it. The small cell also mixes the valleys, so the conduction edge can lie 0.3 eV or more above the cell's lowest level, and is then uncertain by about 0.1. The check against measurements was made without the lower weight of high levels or the parents' splitting of the valleys, so it doesn't test those steps.", "definition": "A barrier is the step in energy that a carrier meets in passing from the first layer into the second, as the mean of the superlattice's two interfaces. For electrons it is the second layer's conduction edge less the first's, and for holes the first layer's valence edge less the second's.", "barriers_eV": {"HSE06": {"electrons": -0.201, "holes": -0.068}, "HSE06 with spin–orbit coupling": {"electrons": -0.201, "holes": -0.185}}, "alignment_as_calculated": "of type I, with both carriers in the second layer, though its smaller barrier is near enough to zero for the method's error to change the type", "first_layer": {"material": "In0.4375Al0.5625P", "cell": "one special quasirandom structure of 32 atoms", "unstrained_a_by_Vegards_law_A": 5.648, "mean_strain_in_plane_percent": 0.05, "strain_along_growth_axis_percent": -0.24, "mean_tensile_stress_in_plane_GPa": 0.4, "mean_bond_lengths_A": {"Al–P": 2.381, "In–P": 2.533}, "band_gap_eV": {"HSE06": 2.285, "HSE06 with spin–orbit coupling": 2.262}, "HSE06_valleys_above_conduction_edge_eV": {"X": [0.0, 0.0, 0.0], "Δ": [0.11, 0.11, 0.12], "Γ": [0.48], "L": [0.58, 0.58, 0.59, 0.59]}, "splitting_of_top_two_valence_bands_from_its_parents_under_this_strain_eV": 0.004, "small_cells_own_highest_level_above_the_valence_edge_eV": 0.04, "structure_before_relaxing": {"cell_A": [[7.992, 0.0, 0.0], [0.0, 11.302, 0.0], [0.0, 0.0, 7.985]], "symbols": ["In", "P", "In", "P", "Al", "P", "Al", "P", "In", "P", "In", "P", "Al", "P", "In", "P", "In", "P", "Al", "P", "Al", "P", "Al", "P", "Al", "P", "In", "P", "Al", "P", "Al", "P"], "positions_A": [[0.0, 0.0, 0.998], [0.0, 1.413, 2.994], [1.998, 2.826, 2.994], [1.998, 4.238, 0.998], [0.0, 0.0, 4.991], [0.0, 1.413, 6.987], [1.998, 2.826, 6.987], [1.998, 4.238, 4.991], [0.0, 5.651, 0.998], [0.0, 7.064, 2.994], [1.998, 8.476, 2.994], [1.998, 9.889, 0.998], [0.0, 5.651, 4.991], [0.0, 7.064, 6.987], [1.998, 8.476, 6.987], [1.998, 9.889, 4.991], [3.996, 0.0, 0.998], [3.996, 1.413, 2.994], [5.994, 2.826, 2.994], [5.994, 4.238, 0.998], [3.996, 0.0, 4.991], [3.996, 1.413, 6.987], [5.994, 2.826, 6.987], [5.994, 4.238, 4.991], [3.996, 5.651, 0.998], [3.996, 7.064, 2.994], [5.994, 8.476, 2.994], [5.994, 9.889, 0.998], [3.996, 5.651, 4.991], [3.996, 7.064, 6.987], [5.994, 8.476, 6.987], [5.994, 9.889, 4.991]]}, "structure_after_relaxing": {"cell_A": [[7.992, 0.0, 0.0], [0.0, 11.302, 0.0], [0.0, 0.0, 7.969]], "symbols": ["In", "P", "In", "P", "Al", "P", "Al", "P", "In", "P", "In", "P", "Al", "P", "In", "P", "In", "P", "Al", "P", "Al", "P", "Al", "P", "Al", "P", "In", "P", "Al", "P", "Al", "P"], "positions_A": [[-0.037, 0.054, 0.962], [-0.11, 1.442, 3.085], [2.013, 2.851, 3.04], [2.096, 4.213, 0.89], [-0.034, 0.062, 5.014], [-0.001, 1.553, 6.873], [2.013, 2.858, 6.926], [1.997, 4.35, 5.095], [-0.034, 5.594, 0.958], [0.002, 6.948, 3.095], [2.021, 8.448, 3.049], [1.998, 9.89, 1.0], [-0.032, 5.603, 5.012], [-0.107, 7.063, 6.857], [2.02, 8.447, 6.917], [2.003, 10.095, 4.984], [4.032, 0.054, 0.958], [4.107, 1.417, 3.094], [5.979, 2.844, 3.035], [5.895, 4.103, 0.995], [4.024, 0.052, 5.012], [3.996, 1.529, 6.857], [5.978, 2.851, 6.926], [5.993, 4.238, 4.982], [4.03, 5.586, 0.961], [3.998, 6.857, 2.993], [5.973, 8.447, 3.047], [5.993, 9.775, 0.894], [4.027, 5.601, 5.008], [4.109, 6.972, 6.959], [5.977, 8.45, 6.925], [5.982, 9.98, 5.097]]}}, "second_layer": {"material": "Hg0.0625Zn0.9375S0.6875Te0.3125", "cell": "one special quasirandom structure of 32 atoms", "unstrained_a_by_Vegards_law_A": 5.627, "mean_strain_in_plane_percent": 0.43, "strain_along_growth_axis_percent": -0.33, "mean_tensile_stress_in_plane_GPa": 0.6, "mean_bond_lengths_A": {"Hg–S": 2.563, "Hg–Te": 2.715, "Zn–S": 2.365, "Zn–Te": 2.592}, "band_gap_eV": {"HSE06": 2.017, "HSE06 with spin–orbit coupling": 1.876}, "HSE06_valleys_above_conduction_edge_eV": {"Γ": [0.0], "L": [1.14, 1.14, 1.2, 1.2], "X": [1.31, 1.31, 1.31], "Δ": [1.41, 1.41, 1.42]}, "splitting_of_top_two_valence_bands_from_its_parents_under_this_strain_eV": 0.028, "small_cells_own_highest_level_above_the_valence_edge_eV": 0.163, "structure_before_relaxing": {"cell_A": [[7.992, 0.0, 0.0], [0.0, 11.302, 0.0], [0.0, 0.0, 7.937]], "symbols": ["Hg", "Te", "Zn", "Te", "Zn", "S", "Zn", "S", "Zn", "S", "Zn", "S", "Zn", "Te", "Zn", "S", "Zn", "S", "Zn", "Te", "Zn", "S", "Zn", "Te", "Zn", "S", "Zn", "S", "Zn", "S", "Zn", "S"], "positions_A": [[0.0, 0.0, 0.992], [0.0, 1.413, 2.977], [1.998, 2.826, 2.977], [1.998, 4.238, 0.992], [0.0, 0.0, 4.961], [0.0, 1.413, 6.945], [1.998, 2.826, 6.945], [1.998, 4.238, 4.961], [0.0, 5.651, 0.992], [0.0, 7.064, 2.977], [1.998, 8.476, 2.977], [1.998, 9.889, 0.992], [0.0, 5.651, 4.961], [0.0, 7.064, 6.945], [1.998, 8.476, 6.945], [1.998, 9.889, 4.961], [3.996, 0.0, 0.992], [3.996, 1.413, 2.977], [5.994, 2.826, 2.977], [5.994, 4.238, 0.992], [3.996, 0.0, 4.961], [3.996, 1.413, 6.945], [5.994, 2.826, 6.945], [5.994, 4.238, 4.961], [3.996, 5.651, 0.992], [3.996, 7.064, 2.977], [5.994, 8.476, 2.977], [5.994, 9.889, 0.992], [3.996, 5.651, 4.961], [3.996, 7.064, 6.945], [5.994, 8.476, 6.945], [5.994, 9.889, 4.961]]}, "structure_after_relaxing": {"cell_A": [[7.992, 0.0, 0.0], [0.0, 11.302, 0.0], [0.0, 0.0, 7.932]], "symbols": ["Hg", "Te", "Zn", "Te", "Zn", "S", "Zn", "S", "Zn", "S", "Zn", "S", "Zn", "Te", "Zn", "S", "Zn", "S", "Zn", "Te", "Zn", "S", "Zn", "Te", "Zn", "S", "Zn", "S", "Zn", "S", "Zn", "S"], "positions_A": [[0.004, -0.183, 0.904], [0.012, 1.415, 3.099], [2.205, 2.83, 3.124], [2.054, 4.248, 0.974], [0.001, -0.225, 5.079], [0.044, 1.372, 6.79], [2.024, 2.709, 6.778], [2.069, 4.271, 4.959], [0.01, 5.808, 1.189], [0.03, 7.227, 3.031], [2.037, 8.531, 3.004], [2.18, 9.786, 1.006], [0.158, 5.654, 4.81], [0.012, 7.187, 6.924], [2.16, 8.621, 6.923], [2.052, 9.893, 4.956], [3.975, -0.028, 0.991], [3.936, 1.254, 2.995], [5.745, 2.671, 2.973], [5.952, 4.248, 0.966], [3.995, -0.057, 4.957], [3.98, 1.288, 6.917], [5.997, 2.556, 6.902], [5.943, 4.275, 4.957], [3.996, 5.964, 0.969], [3.976, 7.172, 3.012], [5.961, 8.493, 3.017], [5.811, 9.779, 0.999], [3.862, 5.817, 4.963], [3.965, 7.175, 6.887], [5.811, 8.584, 6.896], [5.942, 9.892, 4.951]]}}, "superlattice_before_relaxing": {"cell_A": [[7.992, 0.0, 0.0], [0.0, 11.302, 0.0], [0.0, 0.0, 31.8]], "symbols": ["In", "P", "In", "P", "Al", "P", "Al", "P", "In", "P", "In", "P", "Al", "P", "In", "P", "In", "P", "Al", "P", "Al", "P", "Al", "P", "Al", "P", "In", "P", "Al", "P", "Al", "P", "In", "P", "In", "P", "Al", "P", "Al", "P", "In", "P", "In", "P", "Al", "P", "In", "P", "In", "P", "Al", "P", "Al", "P", "Al", "P", "Al", "P", "In", "P", "Al", "P", "Al", "P", "Hg", "Te", "Zn", "Te", "Zn", "S", "Zn", "S", "Zn", "S", "Zn", "S", "Zn", "Te", "Zn", "S", "Zn", "S", "Zn", "Te", "Zn", "S", "Zn", "Te", "Zn", "S", "Zn", "S", "Zn", "S", "Zn", "S", "Hg", "Te", "Zn", "Te", "Zn", "S", "Zn", "S", "Zn", "S", "Zn", "S", "Zn", "Te", "Zn", "S", "Zn", "S", "Zn", "Te", "Zn", "S", "Zn", "Te", "Zn", "S", "Zn", "S", "Zn", "S", "Zn", "S"], "positions_A": [[7.955, 0.054, 0.962], [7.882, 1.442, 3.085], [2.013, 2.851, 3.04], [2.096, 4.213, 0.89], [7.958, 0.062, 5.014], [7.99, 1.553, 6.873], [2.013, 2.858, 6.926], [1.997, 4.35, 5.095], [7.958, 5.594, 0.958], [0.002, 6.948, 3.095], [2.021, 8.448, 3.049], [1.998, 9.89, 1.0], [7.96, 5.603, 5.012], [7.884, 7.063, 6.857], [2.02, 8.447, 6.917], [2.003, 10.095, 4.984], [4.032, 0.054, 0.958], [4.107, 1.417, 3.094], [5.979, 2.844, 3.035], [5.895, 4.103, 0.995], [4.024, 0.052, 5.012], [3.996, 1.529, 6.857], [5.978, 2.851, 6.926], [5.993, 4.238, 4.982], [4.03, 5.586, 0.961], [3.998, 6.857, 2.993], [5.973, 8.447, 3.047], [5.993, 9.775, 0.894], [4.027, 5.601, 5.008], [4.109, 6.972, 6.959], [5.977, 8.45, 6.925], [5.982, 9.98, 5.097], [7.955, 0.054, 8.93], [7.882, 1.442, 11.054], [2.013, 2.851, 11.008], [2.096, 4.213, 8.859], [7.958, 0.062, 12.983], [7.99, 1.553, 14.841], [2.013, 2.858, 14.895], [1.997, 4.35, 13.064], [7.958, 5.594, 8.927], [0.002, 6.948, 11.063], [2.021, 8.448, 11.018], [1.998, 9.89, 8.968], [7.96, 5.603, 12.98], [7.884, 7.063, 14.825], [2.02, 8.447, 14.886], [2.003, 10.095, 12.953], [4.032, 0.054, 8.927], [4.107, 1.417, 11.062], [5.979, 2.844, 11.003], [5.895, 4.103, 8.964], [4.024, 0.052, 12.98], [3.996, 1.529, 14.826], [5.978, 2.851, 14.895], [5.993, 4.238, 12.95], [4.03, 5.586, 8.93], [3.998, 6.857, 10.962], [5.973, 8.447, 11.016], [5.993, 9.775, 8.862], [4.027, 5.601, 12.977], [4.109, 6.972, 14.927], [5.977, 8.45, 14.893], [5.982, 9.98, 13.066], [0.004, 11.119, 16.841], [0.012, 1.415, 19.037], [2.205, 2.83, 19.061], [2.054, 4.248, 16.911], [0.001, 11.077, 21.017], [0.044, 1.372, 22.727], [2.024, 2.709, 22.715], [2.069, 4.271, 20.896], [0.01, 5.808, 17.127], [0.03, 7.227, 18.968], [2.037, 8.531, 18.942], [2.18, 9.786, 16.943], [0.158, 5.654, 20.747], [0.012, 7.187, 22.861], [2.16, 8.621, 22.86], [2.052, 9.893, 20.894], [3.975, 11.274, 16.928], [3.936, 1.254, 18.932], [5.745, 2.671, 18.911], [5.952, 4.248, 16.903], [3.995, 11.245, 20.894], [3.98, 1.288, 22.854], [5.997, 2.556, 22.84], [5.943, 4.275, 20.894], [3.996, 5.964, 16.907], [3.976, 7.172, 18.95], [5.961, 8.493, 18.955], [5.811, 9.779, 16.937], [3.862, 5.817, 20.9], [3.965, 7.175, 22.825], [5.811, 8.584, 22.834], [5.942, 9.892, 20.889], [0.004, 11.119, 24.773], [0.012, 1.415, 26.968], [2.205, 2.83, 26.993], [2.054, 4.248, 24.843], [0.001, 11.077, 28.948], [0.044, 1.372, 30.659], [2.024, 2.709, 30.647], [2.069, 4.271, 28.828], [0.01, 5.808, 25.058], [0.03, 7.227, 26.9], [2.037, 8.531, 26.873], [2.18, 9.786, 24.874], [0.158, 5.654, 28.679], [0.012, 7.187, 30.793], [2.16, 8.621, 30.792], [2.052, 9.893, 28.825], [3.975, 11.274, 24.86], [3.936, 1.254, 26.863], [5.745, 2.671, 26.842], [5.952, 4.248, 24.835], [3.995, 11.245, 28.826], [3.98, 1.288, 30.785], [5.997, 2.556, 30.771], [5.943, 4.275, 28.825], [3.996, 5.964, 24.838], [3.976, 7.172, 26.881], [5.961, 8.493, 26.886], [5.811, 9.779, 24.868], [3.862, 5.817, 28.832], [3.965, 7.175, 30.756], [5.811, 8.584, 30.765], [5.942, 9.892, 28.82]]}, "superlattice_after_relaxing": {"cell_A": [[7.992, 0.0, 0.0], [0.0, 11.302, 0.0], [0.0, 0.0, 31.8]], "symbols": ["In", "P", "In", "P", "Al", "P", "Al", "P", "In", "P", "In", "P", "Al", "P", "In", "P", "In", "P", "Al", "P", "Al", "P", "Al", "P", "Al", "P", "In", "P", "Al", "P", "Al", "P", "In", "P", "In", "P", "Al", "P", "Al", "P", "In", "P", "In", "P", "Al", "P", "In", "P", "In", "P", "Al", "P", "Al", "P", "Al", "P", "Al", "P", "In", "P", "Al", "P", "Al", "P", "Hg", "Te", "Zn", "Te", "Zn", "S", "Zn", "S", "Zn", "S", "Zn", "S", "Zn", "Te", "Zn", "S", "Zn", "S", "Zn", "Te", "Zn", "S", "Zn", "Te", "Zn", "S", "Zn", "S", "Zn", "S", "Zn", "S", "Hg", "Te", "Zn", "Te", "Zn", "S", "Zn", "S", "Zn", "S", "Zn", "S", "Zn", "Te", "Zn", "S", "Zn", "S", "Zn", "Te", "Zn", "S", "Zn", "Te", "Zn", "S", "Zn", "S", "Zn", "S", "Zn", "S"], "positions_A": [[7.981, -0.005, 1.045], [7.889, 1.485, 3.084], [2.025, 2.892, 3.047], [2.121, 4.17, 0.86], [7.964, 0.095, 5.004], [7.997, 1.589, 6.852], [2.019, 2.895, 6.925], [2.0, 4.395, 5.1], [7.974, 5.47, 1.105], [0.003, 6.992, 3.119], [2.032, 8.487, 2.987], [2.035, 9.879, 0.889], [7.965, 5.658, 5.046], [7.889, 7.107, 6.896], [2.025, 8.488, 6.909], [2.004, 10.116, 4.955], [4.016, 0.069, 1.035], [4.108, 1.461, 3.131], [5.973, 2.89, 3.08], [5.858, 4.095, 1.053], [4.025, 0.07, 5.03], [3.999, 1.555, 6.874], [5.982, 2.883, 6.93], [6.002, 4.284, 5.01], [4.001, 5.584, 0.974], [4.001, 6.89, 2.974], [5.969, 8.495, 3.012], [5.965, 9.829, 0.859], [4.032, 5.642, 5.001], [4.114, 7.017, 6.946], [5.981, 8.492, 6.935], [5.989, 10.006, 5.093], [7.96, 0.083, 8.895], [7.886, 1.499, 10.988], [2.018, 2.91, 11.006], [2.101, 4.258, 8.854], [7.964, 0.092, 12.88], [7.999, 1.568, 14.696], [2.049, 2.793, 14.821], [2.012, 4.389, 13.087], [7.963, 5.638, 8.968], [0.009, 6.97, 11.125], [2.027, 8.476, 11.028], [2.004, 9.921, 8.972], [7.961, 5.659, 13.078], [7.875, 7.141, 14.936], [2.013, 8.495, 14.868], [2.005, 10.149, 12.949], [4.035, 0.093, 8.962], [4.11, 1.468, 11.097], [5.98, 2.896, 10.969], [5.896, 4.15, 8.947], [4.03, 0.092, 13.016], [4.002, 1.422, 14.97], [5.952, 2.782, 14.738], [5.99, 4.282, 12.91], [4.033, 5.631, 8.913], [4.002, 6.889, 10.948], [5.979, 8.475, 11.05], [5.994, 9.806, 8.885], [4.033, 5.663, 12.98], [4.117, 7.114, 14.857], [5.975, 8.546, 14.946], [5.996, 10.035, 13.084], [0.012, 11.319, 16.59], [0.03, 1.304, 19.026], [2.188, 2.758, 19.076], [2.019, 4.299, 16.986], [-0.007, 11.019, 21.04], [0.029, 1.327, 22.741], [2.012, 2.662, 22.718], [2.064, 4.22, 20.899], [-0.013, 5.959, 16.933], [0.028, 7.181, 18.933], [2.025, 8.498, 18.98], [2.13, 9.809, 17.032], [0.151, 5.599, 20.702], [0.002, 7.131, 22.821], [2.151, 8.565, 22.868], [2.052, 9.852, 20.925], [3.989, 11.273, 16.87], [3.953, 1.214, 18.93], [5.795, 2.588, 18.888], [5.984, 4.249, 16.906], [3.992, 11.215, 20.894], [3.972, 1.254, 22.848], [5.989, 2.528, 22.833], [5.94, 4.22, 20.862], [4.02, 5.98, 16.896], [3.974, 7.14, 18.975], [5.971, 8.445, 18.969], [5.875, 9.734, 16.934], [3.859, 5.765, 20.913], [3.958, 7.115, 22.845], [5.801, 8.53, 22.834], [5.93, 9.845, 20.895], [-0.003, 11.097, 24.801], [0.007, 1.353, 27.029], [2.198, 2.767, 26.995], [2.034, 4.193, 24.849], [-0.009, 11.043, 29.034], [0.023, 1.417, 30.749], [2.023, 2.822, 30.75], [2.061, 4.236, 28.803], [-0.009, 5.757, 25.01], [0.017, 7.196, 26.837], [2.027, 8.493, 26.855], [2.168, 9.751, 24.867], [0.16, 5.591, 28.561], [0.019, 7.113, 30.664], [2.175, 8.565, 30.804], [2.049, 9.831, 28.821], [3.97, 11.232, 24.84], [3.936, 1.207, 26.839], [5.745, 2.623, 26.889], [5.938, 4.187, 24.858], [3.986, 11.209, 28.8], [3.978, 1.404, 30.645], [5.984, 2.699, 30.973], [5.956, 4.238, 28.866], [3.981, 5.903, 24.856], [3.968, 7.134, 26.894], [5.952, 8.468, 26.864], [5.806, 9.743, 24.852], [3.861, 5.754, 28.821], [3.972, 6.999, 30.862], [5.809, 8.514, 30.755], [5.925, 9.833, 28.809]]}, "run_times": ["HSE06 levels of the 32-atom cell in our DFT code (32 atoms): 36 s on 16 vCPUs (Intel Xeon)."]}